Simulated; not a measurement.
{"formula": "Y2Mn3Ge4", "space_group": "Cmce", "property": "relaxed structure and formation energy", "method": {"name": "r²SCAN", "program": "dft", "known_error": "On magnetic metals in our tests, it missed measured formation enthalpies by 0.08 eV per atom and volumes by 2% on average. Its competing phases and elements may have used any of our builds. Put on one zero, their energies agreed within 0.13 meV per atom in nine of ten, but about one magnetic run in fifty ended in another state."}, "notes": ["A learned potential took the relaxation's first steps, and DFT finished it. No distortion of lower symmetry was looked for, except any that an order of spins or orbitals brings, so the crystal may be unstable against one.", "The hull is built from a list of measured and predicted phases of these elements, in the same method. Most of those were relaxed by a learned potential and then loosely by DFT, which in a few left the potential's cell as it was.", "In our tests the cohesive energies of 22 transition metals missed by 0.4 eV per atom on average, and a compound carries its elements' errors in proportion.", "The states at the Fermi level are averaged over about 0.1 eV.", "A label such as Mn1 counts that element's sites, in the structure's order.", "The formation energy is relative to hcp Y (ferromagnetic in r²SCAN, unlike the real metal; the moments lower that metal by about 40 meV per Y atom), antiferromagnetic δ-Mn (lower in r²SCAN than its usual form) and diamond Ge.", "Our list of phases has no other structure of this formula, so none was compared.", "r²SCAN can give a metal moments that are too large, or that the real one lacks, and can choose the wrong order.", "r²SCAN's large moments on Mn made several metals' volumes over 5% too large in our tests."], "structure": {"cell": {"a": 5.821, "b": 15.117, "c": 7.512}, "sites": [["Y", "8f", 0, 0.1116, 0.4114], ["Mn", "4a", 0, 0, 0], ["Mn", "8e", 0.25, 0.2867, 0.25], ["Ge", "8e", 0.25, 0.4526, 0.25], ["Ge", "8f", 0, 0.1895, 0.0427]], "relaxed_in": "r²SCAN", "before_relaxation": {"source": "a calculated one from the Alexandria database", "space_group": "Cmce", "cell": {"a": 5.657, "b": 14.925, "c": 7.467}, "sites": [["Y", "8f", 0, 0.1119, 0.4109], ["Mn", "4a", 0, 0, 0], ["Mn", "8e", 0.25, 0.2851, 0.25], ["Ge", "8e", 0.25, 0.4506, 0.25], ["Ge", "8f", 0, 0.1877, 0.0402]]}}, "values": {"formation_energy_eV_per_atom": -0.562, "energy_above_hull_meV_per_atom": 44, "cohesive_energy_eV_per_atom": 4.28, "band_gap_eV": 0.0, "states_at_fermi_level_per_eV_per_atom": 0.37, "unenhanced_sommerfeld_coefficient_mJ_per_K2_per_mol_of_atoms": 0.88, "density_g_per_cm3": 6.36, "volume_Å3_per_atom": 18.36, "magnetic_order": "ferrimagnetic", "kind_of_order_is_decided_in_this_method": true, "net_moment_μB_per_formula_unit": 3.41, "dimensions_of_bonding": 3, "is_polar": false, "nearest_neighbours_Å": {"Mn–Ge": 2.48, "Y–Ge": 3.01}, "neighbours": {"Y": "8 Ge at 3.01 to 3.16 Å, 7 Mn at 3.26 to 3.52 Å and 1 Y at 3.63 Å", "Mn1": "6 Ge (4 at 2.48 and 2 at 2.88 Å) and 6 Y (4 at 3.43 and 2 at 3.52 Å)", "Mn2": "5 Ge (1 at 2.51, 2 at 2.59 and 2 at 2.66 Å), 2 Mn at 2.91 Å and 4 Y (2 at 3.26 and 2 at 3.31 Å)", "Ge1": "3 Mn (2 at 2.48 and 1 at 2.51 Å), 2 Ge at 2.91 Å and 4 Y (2 at 3.06 and 2 at 3.09 Å)", "Ge2": "5 Mn (2 at 2.59, 2 at 2.66 and 1 at 2.88 Å) and 4 Y (1 at 3.01 and 3 at 3.16 Å)"}, "lowest_mixture_of_other_formulas": [{"formula": "YMn2Ge2", "space_group": "I4/mmm", "share_of_atoms": 0.778, "formation_energy_eV_per_atom": -0.588, "structure_is_from": "the Materials Project"}, {"formula": "Y3MnGe6", "space_group": "Cmcm", "share_of_atoms": 0.222, "formation_energy_eV_per_atom": -0.669, "structure_is_from": "our own calculations"}], "energy_above_that_mixture_meV_per_atom": 44}, "run_times": {"relaxation_and_ground_state": ["The learned potential PET-OMat, first guess at the structure, which DFT may not use (18 atoms): 6 s on 4 vCPUs (AMD EPYC).", "r²SCAN single point (18 atoms, 36 k-points, spin-polarised): 43 s on 4 vCPUs (Intel Xeon).", "r²SCAN single point, 22 runs (spin-polarised): from 10 s (18 atoms, 96 k-points, light settings) to 82 s (36 atoms, 72 k-points, light settings) on 16 vCPUs, summing to 11 min.", "r²SCAN relaxation, 3 runs (18 atoms, spin-polarised): from 42 s (120 k-points, 5 steps) to 70 s (144 k-points, 6 steps) on 16 vCPUs (Intel Xeon), summing to 3.0 min.", "r²SCAN single point with band energies (18 atoms, 320 k-points, bands at 152 k-points, spin-polarised): 1.7 min on 16 vCPUs (Intel Xeon).", "Together these used 4.3 vCPU-hours."]}}